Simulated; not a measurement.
{"formula": "Cs2RuCl6", "space_group": "Fm-3m", "property": "Mössbauer parameters", "of": {"nucleus": "99Ru"}, "method": {"name": "r²SCAN+rVV10", "program": "dft", "known_error": "In our tests its isomer shifts missed 11 measured ones by 0.06 mm/s on average, of a range of 1.9."}, "notes": ["The parameters are for atoms at rest. Velocities are for the γ ray of 89.4 keV. The coupling is eQVzz, for the excited level's tabulated quadrupole moment Q of +231 mb (Stone, IAEA, INDC(NDS)-0833, 2021).", "The hyperfine field rests on the calculated magnetic order, leaves out its orbital and dipolar parts, which can be as large, and isn't given as a value. In our tests on two oxides, with parallel spins, it was 0.9 and 2.9 times the measured one.", "The isomer shift is against Ru metal, from the density at the nucleus by a straight line that is fitted to the measured shifts of 11 sites. Four of those are complex ions, which we calculated in salts of our own choice. We haven't compared this nucleus's calculated couplings with measured ones.", "The gradients are those of the magnetic state, whose order, uneven filling of the orbitals or slight distortion can give a site a gradient or an asymmetry that the structure's symmetry forbids.", "The gradient at Ru depends on how its open d shell is filled, which spin–orbit coupling, left out here, can change. In our tests on four salts of Fe with nearly degenerate d orbitals, the splittings were mostly 1.6 to 3 times too large.", "The remaining notes are on the crystal's structure and ground state.", "Without a U, the gap in r²SCAN+rVV10 of a compound with moments on an open d shell can be several times too narrow.", "r²SCAN+rVV10 can choose the wrong magnetic order, or give one to a crystal that really has none."], "caution": "The crystal's structure or ground state is in some doubt; see the notes after the results.", "structure": {"cell": {"a": 10.119}, "sites": [["Cs", "8c", 0.25, 0.25, 0.25], ["Ru", "4a", 0, 0, 0], ["Cl", "24e", 0.2316, 0, 0]], "relaxed_in": "r²SCAN+rVV10", "starting_structure": "a calculated one from the Materials Cloud three-dimensional crystals database, as copied in the data set Massive Atomic Diversity"}, "values": {"sites": {"Ru": {"isomer_shift_mm_per_s": -0.38, "quadrupole_coupling_mm_per_s": 1.65, "Vzz_1e21_V_per_m2": 21.2, "asymmetry": 0.14, "Vzz_axis": "along ⟨110⟩", "contact_hyperfine_field_T": null}}}, "ground_state": {"method": "r²SCAN+rVV10", "program": "dft", "energy_above_hull_meV_per_atom": 0, "magnetic_order": "antiferromagnetic"}, "notes_on_the_results": {"notes": ["At Ru the calculation gives a contact hyperfine field of size 33.4 T.", "By Löwdin's projections, Ru's d orbitals hold 6.53 electrons, and dxy + dx²−y² − (dxz + dyz)/2 − dz² is +0.61, with z along the axis of Vzz. These counts move charge from anions to cations, so they compare only between sites with like neighbours, and to about 0.03 electron. A positive imbalance makes Vzz more positive, but uneven p orbitals, which aren't counted, often outweigh it.", "The structure's symmetry would allow no gradient at Ru, but the magnetic order, or a distortion too slight to be shown, breaks that symmetry.", "The remaining notes are on the crystal's structure and ground state.", "A distortion to a lower symmetry strains the crystal by up to 1.3% and shifts atoms by up to 0.02 Å, which is averaged out in the structure that is given.", "The ground state leaves out spin–orbit coupling, which is strong on Ru, and can change or remove the moments, and with them the order and any gap."]}, "run_times": {"this_property": ["r²SCAN+rVV10 single point with electric field gradients (18 atoms, 81 k-points, spin-polarised): 2.9 min on 16 vCPUs (AMD EPYC).", "r²SCAN+rVV10 single point (18 atoms, 81 k-points, spin-polarised): 2.9 min on 16 vCPUs (AMD EPYC).", "Together these used 92 vCPU-minutes."]}}